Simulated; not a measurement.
{"formula": "Fr4OsO4", "space_group": "I4/m", "property": "electric field gradients and quadrupole couplings", "method": {"name": "r²SCAN+rVV10", "program": "dft", "known_error": "These runs use the DFT code's usual PAW data, as the ground state did."}, "notes": ["The gradients are for atoms at rest. Vzz is the tensor's principal value of largest size. A coupling is the size of eQVzz/h, for the isotope's tabulated quadrupole moment Q (Stone, IAEA, INDC(NDS)-0833, 2021).", "Spin–orbit coupling is left out, which can move the gradients at and beside Os. In our tests it moved some heavy elements' by next to nothing, and Bi's in Bi₂Se₃ by over half.", "We haven't compared a gradient at Fr and Os with measurement, so the known error doesn't cover it.", "The gradients are those of the magnetic state, whose order, uneven filling of the orbitals or slight distortion can give a site a gradient or an asymmetry that the structure's symmetry forbids. Where it makes a site's atoms differ, the largest is given. An NQR line leaves out the hyperfine field of that order, which would split it.", "The gradient at Os depends on how its open d shell is filled, which spin–orbit coupling, left out here, can change. In our tests on four salts of Fe with nearly degenerate d orbitals, the splittings were mostly 1.6 to 3 times too large.", "The remaining notes are on the crystal's structure and ground state.", "Nearly all the compounds of Fr from which the hull is built are copies of like elements' compounds, so a missing competing phase is likelier than usual.", "Without a U, the gap in r²SCAN+rVV10 of a compound with moments on an open d shell can be several times too narrow.", "With spin–orbit coupling a gap in r²SCAN+rVV10 is usually too narrow, so it needn't be nearer the real one than the gap without.", "The magnetic orders were compared without spin–orbit coupling, which is strong on Os, and can change which is lowest.", "r²SCAN+rVV10 can choose the wrong magnetic order, or give one to a crystal that really has none."], "caution": "Some of these results are doubtful; see the notes after them.", "values": {"sites": {"Fr": {"Vzz_1e21_V_per_m2": 24.7, "asymmetry": 0.28}, "Os": {"Vzz_1e21_V_per_m2": 29.9, "asymmetry": 0.0, "Vzz_axis": "along c", "isotope": "189Os", "quadrupole_coupling_size_MHz": 621, "highest_NQR_line_MHz": 310}, "O": {"Vzz_1e21_V_per_m2": 1.89, "asymmetry": 0.98, "isotope": "17O", "quadrupole_coupling_size_MHz": 1.17, "highest_NQR_line_MHz": 0.31}}}, "structure": {"cell": {"a": 8.749, "c": 6.001}, "sites": [["Fr", "8h", 0.2025, 0.3958, 0], ["Os", "2a", 0, 0, 0], ["O", "8h", 0.0673, 0.7936, 0]], "relaxed_in": "r²SCAN+rVV10", "starting_structure": "a guess, made by putting other elements into another crystal's structure, with its cell estimated from like compounds, by learned potentials and a fit to DFT's volumes"}, "ground_state": {"method": "r²SCAN+rVV10", "program": "dft", "energy_above_hull_meV_per_atom": 0, "magnetic_order": "antiferromagnetic"}, "notes_on_the_results": {"notes": ["By Löwdin's projections in the DFT code, Os's d orbitals hold 6.06 electrons, and dxy + dx²−y² − (dxz + dyz)/2 − dz² is −1.16, with z along the axis of Vzz. These counts move charge from anions to cations, so they compare only between sites with like neighbours, and to about 0.03 electron. A positive imbalance makes Vzz more positive, but uneven p orbitals, which aren't counted, often outweigh it.", "Where the asymmetry is near 1, Vzz's sign and axis say little."]}, "run_times": {"this_property": ["r²SCAN+rVV10 single point with electric field gradients (18 atoms, 108 k-points, spin-polarised): 59 s on 16 vCPUs (Intel Xeon).", "r²SCAN+rVV10 single point (18 atoms, 108 k-points, spin-polarised): 76 s on 16 vCPUs (Intel Xeon).", "Together these used 36 vCPU-minutes."]}}